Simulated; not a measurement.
{"formula": "Eu2GeSe4", "space_group": "P2_1", "property": "infrared spectrum", "method": {"name": "PBEsol+U (U = 8.8 eV on Eu), from the harmonic vibrations at Γ and the Born charges", "program": "dft", "known_error": "In our tests of r²SCAN on 200 measured infrared and Raman lines of 41 crystals, half of the frequencies were within 1.6% and nine in ten within 7%, soft ones worst, but no intensity was compared with a measurement; none of those tests was on a magnet or was in PBEsol+U."}, "notes": ["By symmetry, the optical modes are 20A + 19B, seen in both Raman and infrared spectra.", "Only a few kinds of bond are examined in naming a mode's motion, so it may also stretch others.", "The lines are at their harmonic, transverse frequencies. Stability away from Γ wasn't calculated. Intensities are areas, averaged over directions and for a mole of the formula as it's written. A relative one has the largest as 100. Brackets give the direction of the field that is absorbed. Only the main shares of the kinetic energy are given.", "The remaining notes are on the crystal's structure and ground state.", "A real form can lie above another if it is made at high pressure or temperature. DFT can also misrank two forms, as r²SCAN puts rutile above anatase, and hcp Co above bcc.", "r²SCAN can make the volume of a compound of divalent Eu 5% too small.", "r²SCAN puts europium's filled 4f states too high, so the real gap may be much wider than r²SCAN's.", "r²SCAN+rVV10 can choose the wrong magnetic order, or give one to a crystal that really has none."], "caution": "Some of these results are doubtful; see the notes after them.", "values": {"infrared_active_lines": 39, "strongest_line_cm-1": 272, "its_intensity_km_per_mol": 246, "total_intensity_km_per_mol": 1132, "highest_polar_longitudinal_frequency_cm-1": 297, "lines": [{"frequency_cm-1": 46, "symmetry": "A (∥ b)", "relative_intensity": 1, "raman_active": true, "kinetic_energy": "Eu 62%, Se 35%"}, {"frequency_cm-1": 48, "symmetry": "B (⊥ b)", "relative_intensity": 1, "raman_active": true, "kinetic_energy": "Eu 59%, Se 38%"}, {"frequency_cm-1": 53, "symmetry": "A (∥ b)", "relative_intensity": 6, "raman_active": true, "kinetic_energy": "Se 65%, Eu 28%"}, {"frequency_cm-1": 54, "symmetry": "B (⊥ b)", "relative_intensity": 3, "raman_active": true, "kinetic_energy": "Eu 65%, Se 30%"}, {"frequency_cm-1": 55, "symmetry": "A (∥ b)", "relative_intensity": 2, "raman_active": true, "kinetic_energy": "Se 52%, Eu 43%"}, {"frequency_cm-1": 59, "symmetry": "B (⊥ b)", "relative_intensity": 0, "raman_active": true, "kinetic_energy": "Se 46%, Eu 32%, Ge 21%"}, {"frequency_cm-1": 64, "symmetry": "A (∥ b)", "relative_intensity": 0, "raman_active": true, "kinetic_energy": "Eu 74%, Se 24%"}, {"frequency_cm-1": 66, "symmetry": "B (⊥ b)", "relative_intensity": 2, "raman_active": true, "kinetic_energy": "Se 73%, Eu 26%", "motion": "turns GeSe₄ groups"}, {"frequency_cm-1": 69, "symmetry": "A (∥ b)", "relative_intensity": 3, "raman_active": true, "kinetic_energy": "Eu 69%, Se 24%"}, {"frequency_cm-1": 70, "symmetry": "A (∥ b)", "relative_intensity": 8, "raman_active": true, "kinetic_energy": "Eu 51%, Se 34%"}, {"frequency_cm-1": 77, "symmetry": "A (∥ b)", "relative_intensity": 0, "raman_active": true, "kinetic_energy": "Eu 51%, Se 43%"}, {"frequency_cm-1": 83, "symmetry": "B (⊥ b)", "relative_intensity": 1, "raman_active": true, "kinetic_energy": "Eu 75%, Se 25%", "motion": "stretches Eu–Se"}, {"frequency_cm-1": 84, "symmetry": "B (⊥ b)", "relative_intensity": 9, "raman_active": true, "kinetic_energy": "Se 48%, Eu 40%"}, {"frequency_cm-1": 88, "symmetry": "A (∥ b)", "relative_intensity": 0, "raman_active": true, "kinetic_energy": "Se 51%, Eu 30%, Ge 19%", "motion": "stretches Eu–Se"}, {"frequency_cm-1": 90, "symmetry": "B (⊥ b)", "relative_intensity": 31, "raman_active": true, "kinetic_energy": "Se 57%, Eu 35%"}, {"frequency_cm-1": 92, "symmetry": "A (∥ b)", "relative_intensity": 0, "raman_active": true, "kinetic_energy": "Se 65%, Eu 22%"}, {"frequency_cm-1": 97, "symmetry": "A (∥ b)", "relative_intensity": 0, "raman_active": true, "kinetic_energy": "Se 71%, Eu 24%", "motion": "stretches Eu–Se"}, {"frequency_cm-1": 98, "symmetry": "B (⊥ b)", "relative_intensity": 23, "raman_active": true, "kinetic_energy": "Eu 54%, Se 31%"}, {"frequency_cm-1": 102, "symmetry": "B (⊥ b)", "relative_intensity": 13, "raman_active": true, "kinetic_energy": "Se 69%, Eu 19%", "motion": "stretches Eu–Se"}, {"frequency_cm-1": 103, "symmetry": "A (∥ b)", "relative_intensity": 1, "raman_active": true, "kinetic_energy": "Se 52%, Eu 39%", "motion": "stretches Eu–Se"}, {"frequency_cm-1": 106, "symmetry": "A (∥ b)", "relative_intensity": 3, "raman_active": true, "kinetic_energy": "Se 93%", "motion": "bends GeSe₄ groups"}, {"frequency_cm-1": 109, "symmetry": "B (⊥ b)", "relative_intensity": 22, "raman_active": true, "kinetic_energy": "Se 52%, Eu 45%", "motion": "stretches Eu–Se"}, {"frequency_cm-1": 112, "symmetry": "B (⊥ b)", "relative_intensity": 7, "raman_active": true, "kinetic_energy": "Se 86%", "motion": "stretches Eu–Se"}, {"frequency_cm-1": 119, "symmetry": "A (∥ b)", "relative_intensity": 0, "raman_active": true, "kinetic_energy": "Se 76%, Eu 21%", "motion": "stretches Eu–Se"}, {"frequency_cm-1": 123, "symmetry": "B (⊥ b)", "relative_intensity": 18, "raman_active": true, "kinetic_energy": "Se 87%", "motion": "bends GeSe₄ groups"}, {"frequency_cm-1": 128, "symmetry": "A (∥ b)", "relative_intensity": 40, "raman_active": true, "kinetic_energy": "Se 81%, Eu 16%", "motion": "stretches Eu–Se"}, {"frequency_cm-1": 132, "symmetry": "B (⊥ b)", "relative_intensity": 3, "raman_active": true, "kinetic_energy": "Se 87%", "motion": "bends GeSe₄ groups"}, {"frequency_cm-1": 141, "symmetry": "B (⊥ b)", "relative_intensity": 12, "raman_active": true, "kinetic_energy": "Se 78%, Eu 17%", "motion": "bends GeSe₄ groups"}, {"frequency_cm-1": 146, "symmetry": "A (∥ b)", "relative_intensity": 2, "raman_active": true, "kinetic_energy": "Se 91%", "motion": "bends GeSe₄ groups"}, {"frequency_cm-1": 155, "symmetry": "A (∥ b)", "relative_intensity": 0, "raman_active": true, "kinetic_energy": "Se 81%", "motion": "bends GeSe₄ groups"}, {"frequency_cm-1": 159, "symmetry": "B (⊥ b)", "relative_intensity": 16, "raman_active": true, "kinetic_energy": "Se 86%", "motion": "bends GeSe₄ groups"}, {"frequency_cm-1": 207, "symmetry": "A (∥ b)", "relative_intensity": 0, "raman_active": true, "kinetic_energy": "Se 99%", "motion": "stretches Ge–Se symmetrically"}, {"frequency_cm-1": 208, "symmetry": "B (⊥ b)", "relative_intensity": 10, "raman_active": true, "kinetic_energy": "Se 99%", "motion": "stretches Ge–Se symmetrically"}, {"frequency_cm-1": 263, "symmetry": "A (∥ b)", "relative_intensity": 49, "raman_active": true, "kinetic_energy": "Ge 59%, Se 41%", "motion": "stretches Ge–Se antisymmetrically"}, {"frequency_cm-1": 264, "symmetry": "B (⊥ b)", "relative_intensity": 14, "raman_active": true, "kinetic_energy": "Ge 59%, Se 41%", "motion": "stretches Ge–Se antisymmetrically"}, {"frequency_cm-1": 271, "symmetry": "A (∥ b)", "relative_intensity": 1, "raman_active": true, "kinetic_energy": "Ge 60%, Se 40%", "motion": "stretches Ge–Se antisymmetrically"}, {"frequency_cm-1": 272, "symmetry": "B (⊥ b)", "relative_intensity": 100, "raman_active": true, "kinetic_energy": "Ge 63%, Se 36%", "motion": "stretches Ge–Se antisymmetrically"}, {"frequency_cm-1": 285, "symmetry": "A (∥ b)", "relative_intensity": 8, "raman_active": true, "kinetic_energy": "Ge 63%, Se 36%", "motion": "stretches Ge–Se antisymmetrically"}, {"frequency_cm-1": 287, "symmetry": "B (⊥ b)", "relative_intensity": 47, "raman_active": true, "kinetic_energy": "Ge 62%, Se 38%", "motion": "stretches Ge–Se antisymmetrically"}]}, "structure": {"cell": {"a": 6.881, "b": 7.07, "c": 8.227, "beta": 107.81}, "sites": [["Eu", "2a", 0.2247, 0, 0.0562], ["Eu", "2a", 0.2501, 0.9863, 0.5626], ["Ge", "2a", 0.2338, 0.5304, 0.8065], ["Se", "2a", 0.0206, 0.2693, 0.2623], ["Se", "2a", 0.0231, 0.259, 0.7508], ["Se", "2a", 0.4217, 0.5848, 0.0953], ["Se", "2a", 0.4254, 0.5686, 0.6135]], "relaxed_in": "r²SCAN+rVV10", "starting_structure": "a measured one from the Crystallography Open Database"}, "ground_state": {"method": "r²SCAN+rVV10", "program": "dft", "energy_above_hull_meV_per_atom": 23, "magnetic_order": "ferromagnetic"}, "notes_on_the_results": {"notes": ["In r²SCAN+rVV10 the gap is under 0.3 eV, so the crystal was relaxed again in PBEsol+U, with a U of 8.8 eV on Eu. These results are for that crystal, and the structure that is given is the one from which it began. The new cell is 0.2% larger, and its gap on the k-mesh is 1.49 eV.", "The Born charges, as means over directions and each element's atoms, are 2.65 for Eu, 2.47 for Ge and −1.94 for Se. A line's dipole needn't follow from the mean Born charges, since their principal values run from 2.08 to 3.36 for Eu and from −3.22 to −1.27 for Se.", "The remaining notes are on the crystal's structure and ground state.", "Another structure of this formula, one built by analogy with a form of Sr₂GeSe₄, in space group Ama2, lies 10 meV per atom below the crystal."]}, "run_times": {"this_property": ["PBEsol+U single point (14 atoms, 24 k-points, spin-polarised): 44 s on 4 vCPUs (Intel Xeon).", "PBEsol+U single point (14 atoms, 120 k-points, spin-polarised): 26 s on 16 vCPUs (Intel Xeon).", "PBEsol+U relaxation (14 atoms, 24 k-points, spin-polarised, 6 steps): 15 s on 16 vCPUs (AMD EPYC).", "PBEsol+U single point with band energies, 3 runs (14 atoms, 120 k-points, spin-polarised): from 69 s (bands at 22 k-points) to 1.8 min (bands at 84 k-points) on 16 vCPUs (Intel Xeon), summing to 4.2 min.", "PBEsol+U DFPT Γ-point phonons, permittivity and Born charges with their ground state (14 atoms, 60 k-points, further k-points of its own for the field's response, spin-polarised): 8.4 min on 16 vCPUs (Intel Xeon).", "Together these used 3.6 vCPU-hours."]}}